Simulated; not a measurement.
{"material": "amorphous SiO₂/largely crystalline HfO₂ with an oxide layer of 50% Lu and 50% Pa", "family": "dipole layers between amorphous silica and largely crystalline hafnia", "design": {"dopant": "Lu", "codopant": "Pa", "share": 50}, "added_cations_1e14_per_cm2": {"Lu": 3.63, "Pa": 3.63}, "method": "Learned potentials made this structure. NEP89 quenched the two films, and PET-MAD relaxed them, and then, with every mass set to 25 u, melted the middle of the stack at 5000 K, held it at 3200 K for 4.5 ps, cooled it to 1400 K in 9 ps and then to 100 K, and relaxed it. r²SCAN at 500 eV (PAW, Γ point, dipole correction) then relaxed it for up to 12 steps, towards 0.12 eV/Å. Atoms tagged 0 stayed where the potentials put them, and those tagged 2 moved as one body. The undoped stacks' and crystalline oxides' values were calculated beforehand in the DFT code, with the same PAW files. A threshold shift is the vacuum step of a blank, which is the same stack with a layer of HfO₂, less this stack's.", "check_against_measurements": "This method missed its check: for six elements, differences between mean shifts were 0.32 V off, where 0.25 was allowed and predicting no change gives 0.44. That supports a large change's direction, and not its size. The other quantities are unchecked. No measured shift was compared for Lu. No measured shift was compared for Pa.", "limits": "There is no silicon channel, gate metal or fixed charge, and the layer was put at the interface by hand. The potentials have no explicit long-range electrostatics. PET-MAD's energies favour large dipoles more than r²SCAN's do, so it probably exaggerates differences between layers. The slab's free faces can set its gap. The melt's height is fixed by an assumed volume for each oxide, which the added thickness mostly repeats.", "note": "This is one small glass. Its step scatters from glass to glass by 0.6 to 1.2 V, depending on the layer, so only the mean of many is a prediction. A state's shares are as the DFT code divides it among the atoms, and another division would give other shares.", "zero_of_the_shifts": "The blank only adds HfO₂ to HfO₂, which should shift nothing, yet its vacuum step lies 0.26 ± 0.05 V from that of the stack with no layer, for an unknown cause. So the zero of these shifts is unsure by about that much, and those from the blank were mostly more negative than the measured ones.", "threshold_shift_of_all_cells_V": {"mean": 0.011, "standard_error": 0.061, "cells": 128, "mean_from_the_stack_with_no_layer": 0.276}, "r2SCAN": {"vacuum_step_hafnia_less_silica_eV": -1.785, "slab_gap_eV": 2.631, "highest_filled_state_shares": {"O": 0.9, "Si": 0.03, "Hf": 0.0, "Lu": 0.07, "Pa": 0.0}, "lowest_empty_state_shares": {"O": 0.09, "Si": 0.0, "Hf": 0.0, "Lu": 0.0, "Pa": 0.9}, "threshold_shift_V": 0.758, "largest_force_left_eV_per_angstrom": 0.112, "dopants": {"Lu": {"effective_coordination_number": 4.72, "oxygen_bond_angstrom": 2.16, "share_of_its_oxygens_on_Si": 0.42, "share_of_its_oxygens_on_Hf": 0.42}, "Pa": {"effective_coordination_number": 4.64, "oxygen_bond_angstrom": 2.132, "share_of_its_oxygens_on_Si": 0.18, "share_of_its_oxygens_on_Hf": 0.47}}, "Si_O_Si_bridges": 43, "oxygens_on_one_Si": 10, "O_O_bonds": 0}, "structure_from_the_learned_potentials": {"cell_angstrom": [10.5, 10.5, 29.0], "elements": "O Si O Si O O O O O O Si O Si O O O O Si O Si O O O Si O O Si O O O O Si Si Si O O Si O Si O O O O O O O Si Si Si O Si O Si Si O Si O O O O Si O Si Si O O O O O O Si O O Hf O O O O O O O Hf O O Hf O O Hf Hf Hf Hf O O O O O Hf O O O O O Hf O Hf Hf Hf O Hf O Hf Hf O O O Hf O Hf Hf O O O O Hf O O O O O O Hf O O Hf O O Hf O O Hf Hf O O O O O Lu O O O Pa Lu O O O Lu O O O O O O Lu Pa O Pa Pa O", "tags": "100011000101101101011011100110011111000111001110001001111000010000000100112112122211122211122211212112212121122112112112212212222112221121122211111111111111111111111111", "positions_angstrom": [[1.171, 3.678, 9.709], [8.499, 0.38, 6.327], [6.005, 5.307, 7.919], [9.253, 5.872, 6.862], [8.871, 0.799, 11.012], [6.662, 4.054, 10.139], [2.183, 1.842, 8.108], [8.112, 10.235, 7.77], [0.698, 2.908, 6.187], [6.512, 0.91, 9.727], [9.8, 2.844, 7.034], [0.447, 6.157, 10.138], [1.03, 2.13, 9.223], [5.594, 0.103, 7.301], [4.711, 5.115, 12.378], [8.644, 5.484, 10.303], [1.512, 9.627, 7.776], [7.196, 8.319, 10.58], [10.091, 1.973, 8.371], [9.485, 6.712, 9.712], [4.32, 3.818, 9.546], [7.318, 10.379, 5.315], [6.667, 1.928, 12.068], [7.246, 5.308, 11.038], [7.032, 9.571, 11.676], [7.854, 5.862, 6.03], [1.434, 7.113, 6.013], [3.089, 10.087, 11.615], [6.634, 6.854, 11.083], [1.994, 0.681, 5.747], [9.397, 4.352, 7.401], [2.156, 0.919, 11.88], [10.18, 3.665, 13.522], [0.949, 4.762, 10.888], [0.957, 8.517, 11.551], [6.518, 8.886, 9.227], [5.011, 2.874, 6.112], [5.503, 6.865, 5.812], [4.252, 7.87, 5.82], [8.847, 8.078, 10.427], [2.869, 8.294, 9.717], [1.243, 1.12, 10.463], [9.069, 6.907, 8.125], [4.816, 9.271, 5.104], [1.016, 0.598, 12.962], [1.016, 4.796, 16.467], [7.328, 3.073, 13.119], [2.5, 8.381, 8.168], [2.096, 2.129, 6.503], [8.59, 2.023, 6.305], [2.528, 8.574, 11.308], [5.71, 4.23, 5.531], [5.738, 3.947, 8.795], [3.363, 5.925, 12.68], [0.686, 2.835, 14.498], [7.318, 0.7, 11.148], [2.249, 5.162, 11.739], [1.685, 7.072, 7.632], [0.053, 6.23, 5.894], [9.991, 10.393, 6.021], [1.025, 9.971, 6.246], [7.398, 4.557, 12.453], [6.66, 10.376, 8.482], [6.28, 5.552, 6.318], [3.852, 8.416, 7.286], [5.303, 1.534, 5.23], [3.381, 3.003, 6.078], [5.571, 2.79, 7.657], [1.128, 8.597, 5.418], [0.012, 3.97, 11.965], [5.718, 0.02, 5.677], [2.946, 6.941, 5.327], [9.728, 0.58, 18.167], [8.106, 9.557, 18.503], [6.281, 9.372, 22.076], [8.797, 7.481, 15.236], [8.068, 8.052, 20.018], [6.278, 4.125, 22.078], [8.068, 4.809, 16.508], [8.031, 3.799, 23.889], [8.03, 9.051, 23.889], [4.528, 5.24, 22.371], [8.0, 1.995, 16.093], [2.917, 0.282, 18.281], [9.827, 1.77, 19.785], [9.779, 9.373, 22.073], [1.037, 1.357, 23.836], [8.029, 10.488, 22.363], [8.095, 4.282, 18.438], [2.747, 1.668, 19.751], [9.623, 5.794, 15.993], [9.782, 1.399, 21.882], [4.531, 1.357, 23.836], [2.777, 4.126, 22.078], [8.203, 9.874, 16.466], [7.958, 0.276, 20.163], [4.531, 10.487, 22.364], [5.785, 5.934, 18.077], [1.028, 3.797, 23.896], [2.906, 5.778, 18.214], [6.359, 8.507, 18.212], [6.28, 6.65, 21.886], [2.779, 7.903, 23.468], [8.022, 2.791, 19.944], [2.779, 2.65, 23.463], [4.478, 4.291, 18.577], [9.78, 2.653, 23.464], [4.514, 2.777, 19.985], [1.059, 4.36, 18.484], [1.025, 9.05, 23.89], [1.03, 5.238, 22.371], [9.872, 7.086, 19.725], [4.454, 8.093, 19.877], [2.782, 1.403, 21.876], [0.998, 0.33, 20.181], [2.816, 6.906, 19.863], [4.525, 3.797, 23.892], [6.293, 7.004, 19.741], [4.61, 9.627, 18.507], [9.783, 4.122, 22.077], [8.023, 1.36, 23.833], [1.051, 5.568, 20.203], [1.036, 6.61, 23.84], [1.028, 10.489, 22.363], [7.888, 5.526, 20.062], [2.784, 6.653, 21.884], [2.778, 9.378, 22.081], [9.779, 6.649, 21.886], [8.031, 6.609, 23.842], [9.867, 5.077, 14.198], [6.276, 1.726, 19.778], [6.278, 1.4, 21.877], [4.531, 9.047, 23.889], [6.281, 7.901, 23.468], [1.245, 8.08, 19.639], [6.204, 3.099, 14.244], [9.78, 7.905, 23.465], [4.544, 5.503, 20.274], [4.619, 0.254, 20.248], [6.278, 2.652, 23.461], [8.032, 5.239, 22.369], [4.53, 6.606, 23.846], [3.349, 7.495, 12.242], [4.398, 4.499, 16.398], [6.06, 0.585, 18.051], [1.061, 2.85, 19.994], [2.524, 3.736, 15.306], [3.921, 2.003, 15.668], [6.249, 3.236, 18.15], [9.734, 8.437, 18.193], [5.838, 1.898, 16.003], [0.985, 9.747, 18.21], [8.982, 10.163, 13.957], [3.628, 8.31, 17.201], [9.824, 5.777, 18.21], [4.649, 3.272, 11.478], [2.745, 3.166, 18.162], [0.76, 10.373, 16.084], [3.031, 5.705, 14.303], [6.065, 10.472, 14.891], [9.836, 3.226, 18.222], [8.839, 2.672, 13.527], [10.071, 9.955, 12.075], [7.388, 8.907, 14.765], [5.789, 7.394, 15.094], [9.737, 0.976, 15.655], [4.365, 6.59, 16.268], [3.071, 2.187, 12.192]]}, "structure_after_r2SCAN": {"cell_angstrom": [10.5, 10.5, 29.0], "elements": "O Si O Si O O O O O O Si O Si O O O O Si O Si O O O Si O O Si O O O O Si Si Si O O Si O Si O O O O O O O Si Si Si O Si O Si Si O Si O O O O Si O Si Si O O O O O O Si O O Hf O O O O O O O Hf O O Hf O O Hf Hf Hf Hf O O O O O Hf O O O O O Hf O Hf Hf Hf O Hf O Hf Hf O O O Hf O Hf Hf O O O O Hf O O O O O O Hf O O Hf O O Hf O O Hf Hf O O O O O Lu O O O Pa Lu O O O Lu O O O O O O Lu Pa O Pa Pa O", "tags": "100011000101101101011011100110011111000111001110001001111000010000000100112112122211122211122211212112212121122112112112212212222112221121122211111111111111111111111111", "positions_angstrom": [[1.19, 3.728, 9.655], [8.499, 0.38, 6.327], [6.005, 5.307, 7.919], [9.253, 5.872, 6.862], [8.848, 0.822, 10.872], [6.786, 4.048, 10.032], [2.183, 1.842, 8.108], [8.112, 10.235, 7.77], [0.698, 2.908, 6.187], [6.459, 0.917, 9.694], [9.8, 2.844, 7.034], [0.501, 6.234, 10.077], [1.025, 2.167, 9.204], [5.594, 0.103, 7.301], [4.647, 5.263, 12.482], [8.733, 5.524, 10.317], [1.512, 9.627, 7.776], [7.207, 8.328, 10.528], [10.091, 1.973, 8.371], [9.526, 6.764, 9.692], [4.369, 3.868, 9.629], [7.318, 10.379, 5.315], [6.684, 1.95, 11.98], [7.286, 5.33, 10.916], [7.021, 9.588, 11.639], [7.854, 5.862, 6.03], [1.434, 7.113, 6.013], [3.044, 10.202, 11.634], [6.64, 6.855, 10.968], [1.994, 0.681, 5.747], [9.397, 4.352, 7.401], [2.09, 1.021, 11.897], [10.095, 3.815, 13.43], [0.973, 4.829, 10.815], [0.95, 8.575, 11.546], [6.512, 8.886, 9.196], [5.011, 2.874, 6.112], [5.503, 6.865, 5.812], [4.252, 7.87, 5.82], [8.86, 8.124, 10.407], [2.873, 8.371, 9.717], [1.203, 1.183, 10.472], [9.069, 6.907, 8.125], [4.816, 9.271, 5.104], [0.922, 0.695, 12.956], [0.769, 5.2, 16.256], [7.28, 3.144, 12.98], [2.5, 8.381, 8.168], [2.096, 2.129, 6.503], [8.59, 2.023, 6.305], [2.514, 8.689, 11.284], [5.71, 4.23, 5.531], [5.738, 3.947, 8.795], [3.291, 6.078, 12.654], [0.536, 3.016, 14.491], [7.306, 0.726, 11.07], [2.257, 5.261, 11.679], [1.685, 7.072, 7.632], [0.053, 6.23, 5.894], [9.991, 10.393, 6.021], [1.025, 9.971, 6.246], [7.358, 4.628, 12.354], [6.66, 10.376, 8.482], [6.28, 5.552, 6.318], [3.852, 8.416, 7.286], [5.303, 1.534, 5.23], [3.381, 3.003, 6.078], [5.571, 2.79, 7.657], [1.128, 8.597, 5.418], [0.04, 4.036, 11.901], [5.718, 0.02, 5.677], [2.946, 6.941, 5.327], [9.526, 0.919, 17.867], [7.891, 9.924, 18.251], [6.035, 9.822, 21.813], [8.458, 7.697, 14.924], [7.826, 8.463, 19.765], [6.032, 4.576, 21.814], [7.822, 5.111, 16.266], [7.785, 4.249, 23.625], [7.785, 9.501, 23.626], [4.283, 5.69, 22.108], [7.815, 2.244, 15.896], [2.695, 0.7, 18.048], [9.593, 2.133, 19.5], [9.534, 9.824, 21.809], [0.791, 1.807, 23.572], [7.783, 10.938, 22.099], [7.891, 4.652, 18.21], [2.488, 2.084, 19.494], [9.372, 6.087, 15.735], [9.537, 1.849, 21.618], [4.285, 1.807, 23.572], [2.531, 4.577, 21.815], [7.974, 10.109, 16.201], [7.74, 0.696, 19.886], [4.285, 10.937, 22.1], [5.391, 6.427, 17.802], [0.782, 4.247, 23.633], [2.619, 6.088, 17.994], [6.086, 8.936, 18.007], [6.034, 7.1, 21.623], [2.533, 8.353, 23.204], [7.801, 3.194, 19.708], [2.533, 3.1, 23.2], [4.228, 4.676, 18.348], [9.534, 3.103, 23.2], [4.247, 3.188, 19.736], [0.792, 4.77, 18.27], [0.78, 9.5, 23.627], [0.784, 5.688, 22.107], [9.627, 7.468, 19.487], [4.272, 8.551, 19.817], [2.536, 1.854, 21.612], [0.76, 0.746, 19.92], [2.616, 7.386, 19.547], [4.28, 4.247, 23.628], [6.037, 7.428, 19.497], [4.35, 10.016, 18.373], [9.537, 4.572, 21.814], [7.777, 1.81, 23.57], [0.804, 5.991, 19.944], [0.79, 7.06, 23.576], [0.783, 10.94, 22.099], [7.609, 5.938, 19.793], [2.538, 7.103, 21.62], [2.532, 9.828, 21.818], [9.534, 7.099, 21.623], [7.786, 7.059, 23.578], [9.667, 5.242, 14.002], [6.046, 2.151, 19.534], [6.032, 1.85, 21.614], [4.285, 9.497, 23.626], [6.035, 8.351, 23.204], [0.969, 8.48, 19.523], [6.024, 3.224, 13.958], [9.534, 8.356, 23.202], [4.294, 5.934, 20.008], [4.375, 0.699, 20.012], [6.032, 3.102, 23.198], [7.786, 5.689, 22.105], [4.284, 7.057, 23.582], [3.362, 7.637, 12.211], [4.158, 4.883, 16.229], [5.817, 0.981, 17.842], [0.822, 3.262, 19.748], [2.337, 3.935, 15.362], [3.792, 2.285, 15.58], [6.016, 3.651, 17.94], [9.52, 8.784, 17.956], [5.724, 2.226, 15.843], [0.829, 10.045, 18.013], [8.807, 10.353, 13.781], [3.098, 8.575, 17.468], [9.548, 6.128, 17.967], [4.598, 3.389, 11.608], [2.465, 3.537, 17.838], [0.554, 10.494, 15.885], [2.818, 5.972, 14.249], [5.89, 10.798, 14.682], [9.606, 3.584, 17.982], [8.785, 2.77, 13.429], [10.036, 10.018, 11.99], [7.089, 9.178, 14.51], [5.327, 7.91, 15.095], [9.57, 1.135, 15.421], [3.927, 6.955, 16.131], [2.98, 2.304, 12.222]]}, "run_times": ["melt and quench of 2 cells with the learned potential PET-MAD, 64 runs (168 atoms): 2,762 to 5,632 s each on 4 vCPUs (AMD EPYC, Intel Xeon).", "r²SCAN relaxation, 128 runs (168 atoms): 359 to 2,607 s each on 16 vCPUs (AMD EPYC, Intel Xeon).", "HSE06 single point, 4 runs (168 atoms): 468 to 1,078 s each on 16 vCPUs (AMD EPYC, Intel Xeon)."]}